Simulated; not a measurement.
{"material": "P2₁2₁2 Pd₇Se₄(100) on P4/nmm CuMnAs(001)", "family": "joints between two conductors", "design": {"substrate": "CuMnAs", "film": "Pd7Se4", "fit": 1}, "method": "One abrupt interface between two stoichiometric slabs in vacuum, at 0 K, with the film strained to the substrate. Indices are on the axes of each space group's standard setting. Each crystal was relaxed beforehand in r²SCAN+rVV10 in VASP. The learned potential PET-MAD ranked its faces and endings, and with D3 chose the arrangement, and but for magnetic metals and some other magnets set the film's thinning and inner displacements and each slab's far face, which DFT holds as they are. r²SCAN+rVV10 in our DFT code (PAW, 480 eV, dipole correction) relaxed up to 6 Å on each side of the interface, and the same atoms of each slab alone, for up to three pairs of endings. The values are those of the pair with the highest work of separation less the cost of its two cuts, which is the potential's less what the bare slabs gain in DFT.", "check_against_measurements": {"summary": "The works were compared with published values for 30 pairs. The 6 pairs of solid elements, whose values rest on estimated surface energies, were 0.27 J/m² off (root mean square), but the 24 of a metal on a carbide, nitride or boride, mostly measured as liquid drops and then raised by 28% (the median by which the solid metals' calculated surface energies exceed their liquids' measured surface tensions), were 1.3 J/m² too high on average, and their differences hardly beat predicting none (1.15 against 1.26 J/m²). The work functions of 41 faces, nearly all of elements, were 0.31 eV off, and 0.11 eV too low on average. Works between other compounds, and the distance, are unchecked. About a fifth of the library was added after this comparison: most of its magnets, ordered alloys and semimetals, every crystal of over 24 atoms, and those with Pr, Nd or a noble gas.", "properties": {"work of separation": {"bar": "missed, with an error in a change of 1.18 J/m², against a bar of 0.45 and 1.44 for predicting no change", "least_change_taken_as_resolved": "1.45 J/m²"}, "contact potential": {"bar": "missed, with an error in a change of 0.41 eV, against a bar of 0.30 and 0.82 for predicting no change", "least_change_taken_as_resolved": "0.45 eV"}}}, "warnings": ["r²SCAN often makes a magnetic metal's moments too large, as it may CuMnAs's.", "Nothing tests how far the two crystals would react in time, or whether this interface could be grown. Other faces, endings or oxygen contents can give very different values."], "caution": "Some of these results are doubtful; see the notes after them.", "substrate": {"formula": "CuMnAs", "space_group": "P4/nmm", "lattice_lengths_A": [3.777, 3.777, 6.269], "face": "(001)", "cells_in_the_ending": 1, "outer_planes_before_relaxing": "Cu₂, As at 1.7 Å, Mn at 2.1 Å", "on_the_relaxed_bare_face": "each element's outermost atom lies at a depth of 0.0 Å for Cu, 1.5 Å for As and 2.0 Å for Mn", "space_group_note": "The group is that without the spins. The cell was relaxed in a magnetic order of lower symmetry.", "bare_work_function_eV": 4.71}, "film": {"formula": "Pd7Se4", "space_group": "P2_12_12", "lattice_lengths_A": [6.988, 10.298, 5.315], "face": "(100)", "cells_in_the_ending": 1, "outer_planes_before_relaxing": "Pd, PdSe at 0.9 Å, Pd₂ at 1.4 Å, PdSe₂ at 2.2 Å", "on_the_relaxed_bare_face": "each element's outermost atom lies at a depth of 0.0 Å for Se and 0.7 Å for Pd", "note": "The lattice lengths are the unstrained crystal's, and the bare levels the strained film's.", "bare_work_function_eV": 5.03}, "fit": "1 cell of Pd₇Se₄(100) on 4 of CuMnAs(001), with [001] along [110], in 57.1 Å² and 92 atoms; the film is strained by +3.7% and +0.5% in the plane and −2.9% along its normal", "values": {"work_of_separation_J_per_m2": 2.94, "shortest_distance_across_A": 2.4, "contact_potential_eV": 0.32}, "standard_errors": {}, "definitions": {"work_of_separation_J_per_m2": "The energy to part the interface into two relaxed slabs, with the film still strained.", "shortest_distance_across_A": "The shortest distance between an atom of the substrate and one of the film.", "contact_potential_eV": "The film's work function less the substrate's, on the bare faces that join."}, "search": ["the learned potential PET-MAD, with D3's dispersion, relaxed 48 placings of 6 pairs of endings, and has a work of separation of 3.13 J/m² for this one", "CuMnAs ends, before relaxing and in one cell of its face, in Cu₂, As at 1.7 Å, Mn at 2.1 Å", "Pd₇Se₄ ends, before relaxing and in one cell of its face, in Pd, PdSe at 0.9 Å, Pd₂ at 1.4 Å, PdSe₂ at 2.2 Å", "Pd₇Se₄ is chiral, and the search may have laid it in either hand", "the potential has no spin, and was given Ti in place of Mn", "in the search, magnetic CuMnAs kept its bulk's structure throughout"], "other_endings": ["in the same DFT with Pd₇Se₄ ending in PdSe, Pd₂ at 0.6 Å, PdSe₂ at 1.3 Å, Pd₂ at 2.1 Å, which ranks 0.20 J/m² behind: contact potential +0.38 eV and work of separation 2.76 J/m², with a bare work function of 5.09 eV for Pd₇Se₄ and Se–Cu nearest across (its joined cell's furthest atom, of Pd, moved 1.12 Å)", "in the same DFT with Pd₇Se₄ ending in Se, Pd₂ at 0.5 Å, PdSe₂ at 1.2 Å, Pd₂ at 2.0 Å, which ranks 0.40 J/m² behind: contact potential +0.50 eV and work of separation 2.53 J/m², with a bare work function of 5.22 eV for Pd₇Se₄ and Se–Cu nearest across (its joined cell's furthest atom, of Pd, moved 2.06 Å; less sure, for a rearranged joined cell)"], "bonding": "shortest distance across 2.40 Å (Se–Cu, the film's atom first); contacts within 1.17 times their covalent radii and 0.7 Å of both atoms' shortest: Se–Cu 5.3 per nm² at 2.40–2.51 Å, Pd–Cu 35.1 per nm² at 2.48–3.08 Å", "magnetism": ["bulk CuMnAs is antiferromagnetic, with 4.0 µB on Mn, which came lowest from 8 collinear starts in VASP's r²SCAN before it was relaxed, by 18 meV for each magnetic atom; longer and non-collinear orders weren't tried, and the real crystal's may differ", "in our DFT code's spheres, which differ from VASP's, its magnetic atoms nearest the interface have 3.9 to 4.0 µB on Mn, against 3.9 µB on Mn at the bare face; inside the slab they have 3.9 µB on Mn", "CuMnAs's cells are counted as magnetic ones, and its slab's moments needn't cancel", "with spins started as in the bulk, the joined cell has −0.2 µB, and its parts 1.0"], "moments_of_the_structures_atoms_bohr_magnetons": [-0.09, 3.99, -3.89, 0.03, 0.01, 0.01, 0.0, 3.9, -3.89, 0.0, -0.02, -0.03, -0.09, 3.99, -3.89, 0.03, 0.01, 0.01, 0.0, 3.93, -3.94, 0.0, -0.01, -0.01, -0.09, 3.99, -3.89, 0.03, 0.01, 0.01, 0.0, 3.92, -3.95, -0.0, -0.03, -0.01, -0.09, 3.99, -3.9, 0.03, 0.01, 0.01, 0.0, 3.94, -3.93, -0.0, -0.01, -0.01, 0.0, 0.0, -0.0, 0.0, -0.0, 0.0, 0.0, 0.0, -0.0, 0.0, 0.0, 0.0, -0.0, -0.0, 0.0, 0.0, -0.0, 0.0, -0.0, -0.0, 0.0, -0.0, 0.0, 0.01, -0.0, 0.0, 0.0, -0.0, 0.0, -0.0, -0.0, -0.01, 0.0, -0.0, 0.0, 0.0, -0.01, -0.0, -0.01, -0.03, -0.03, -0.01, -0.03, 0.0], "structure": {"cell_A": [[3.777, 3.777, 0.0], [-7.554, 7.554, 0.0], [0.0, 0.0, 38.4]], "symbols": "As Mn Mn As Cu Cu As Mn Mn As Cu Cu As Mn Mn As Cu Cu As Mn Mn As Cu Cu As Mn Mn As Cu Cu As Mn Mn As Cu Cu As Mn Mn As Cu Cu As Mn Mn As Cu Cu Se Pd Pd Pd Se Se Pd Pd Se Pd Pd Se Pd Pd Pd Se Se Pd Pd Se Pd Pd Se Pd Pd Pd Se Se Pd Pd Se Pd Pd Se Pd Pd Pd Se Se Pd Pd Se Pd Pd", "substrate_atoms": 48, "positions_from_the_learned_potential_A": [[-3.78, 3.78, 6.74], [-1.89, 5.67, 7.21], [-3.78, 3.78, 9.22], [-1.89, 5.67, 9.69], [-3.78, 5.67, 11.35], [-1.89, 3.78, 11.35], [-3.78, 3.78, 13.01], [-1.89, 5.67, 13.48], [-3.78, 3.78, 15.49], [-1.89, 5.67, 15.96], [-3.78, 5.67, 17.62], [-1.89, 3.78, 17.62], [-3.78, 7.55, 6.74], [-5.67, 5.67, 7.21], [-3.78, 7.55, 9.22], [-5.67, 5.67, 9.69], [-3.78, 9.44, 11.35], [-1.89, 7.55, 11.35], [-3.78, 7.55, 13.01], [-5.67, 5.67, 13.48], [-3.78, 7.55, 15.49], [-5.67, 5.67, 15.96], [-3.78, 9.44, 17.62], [-1.89, 7.55, 17.62], [0.0, 0.0, 6.74], [1.89, 1.89, 7.21], [0.0, 0.0, 9.22], [1.89, 1.89, 9.69], [0.0, 1.89, 11.35], [-5.67, 7.55, 11.35], [0.0, 0.0, 13.01], [1.89, 1.89, 13.48], [0.0, 0.0, 15.49], [1.89, 1.89, 15.96], [0.0, 1.89, 17.62], [-5.67, 7.55, 17.62], [0.0, 3.78, 6.74], [-1.89, 1.89, 7.21], [0.0, 3.78, 9.22], [-1.89, 1.89, 9.69], [0.0, 5.67, 11.35], [1.89, 3.78, 11.35], [0.0, 3.78, 13.01], [-1.89, 1.89, 13.48], [0.0, 3.78, 15.49], [-1.89, 1.89, 15.96], [0.0, 5.67, 17.62], [1.89, 3.78, 17.62], [-4.42, 5.64, 31.66], [-2.06, 5.58, 31.12], [2.24, 3.69, 30.78], [-6.0, 7.18, 30.55], [-4.2, 9.05, 30.7], [0.43, 5.58, 30.95], [-1.83, 8.05, 30.08], [-0.25, 3.55, 29.81], [-0.12, 1.21, 29.3], [-3.0, 3.72, 29.43], [-5.34, 8.97, 28.5], [-2.59, 6.14, 28.59], [-4.96, 6.07, 28.13], [1.84, 4.11, 27.86], [-1.08, 4.54, 27.29], [0.76, 6.36, 27.27], [-3.39, 9.54, 27.23], [-1.51, 7.43, 26.71], [-7.07, 8.03, 26.45], [0.65, 2.89, 26.11], [-4.24, 7.62, 26.03], [-1.62, 2.63, 25.18], [-4.46, 5.34, 25.1], [-2.05, 5.46, 24.76], [2.34, 3.66, 24.48], [-6.07, 7.0, 23.91], [-4.19, 8.92, 23.86], [0.17, 5.8, 23.96], [-1.92, 7.88, 23.38], [-0.1, 3.55, 23.08], [-0.08, 1.14, 22.85], [-3.0, 3.92, 22.52], [-5.44, 8.81, 21.68], [-2.8, 6.25, 21.75], [-5.12, 5.91, 21.39], [2.06, 4.03, 21.34], [-1.75, 5.48, 19.57], [0.31, 5.84, 20.86], [-3.47, 9.44, 20.38], [-3.99, 4.03, 19.49], [-7.12, 7.89, 19.59], [0.96, 2.77, 19.58], [-3.85, 7.32, 19.4], [-1.41, 2.69, 19.87]], "relaxed_positions_A": [[-3.78, 3.78, 6.74], [-1.89, 5.67, 7.21], [-3.78, 3.78, 9.22], [-1.89, 5.67, 9.69], [-3.78, 5.67, 11.35], [-1.89, 3.78, 11.35], [-3.77, 3.78, 13.01], [-1.87, 5.66, 13.45], [-3.78, 3.8, 15.51], [-1.8, 5.69, 15.93], [-3.74, 5.59, 17.49], [-1.87, 3.9, 17.5], [-3.78, 7.55, 6.74], [-5.67, 5.67, 7.21], [-3.78, 7.55, 9.22], [-5.67, 5.67, 9.69], [-3.78, 9.44, 11.35], [-1.89, 7.55, 11.35], [-3.77, 7.55, 13.04], [-5.65, 5.67, 13.5], [-3.74, 7.57, 15.56], [-5.66, 5.63, 16.0], [-3.69, 9.46, 17.8], [-1.96, 7.5, 17.64], [0.0, 0.0, 6.74], [1.89, 1.89, 7.21], [0.0, 0.0, 9.22], [1.89, 1.89, 9.69], [0.0, 1.89, 11.35], [-5.67, 7.55, 11.35], [0.02, 0.01, 13.04], [1.91, 1.9, 13.49], [0.06, -0.01, 15.56], [1.99, 1.95, 15.98], [0.0, 1.93, 17.38], [-5.55, 7.57, 17.51], [0.0, 3.78, 6.74], [-1.89, 1.89, 7.21], [0.0, 3.78, 9.22], [-1.89, 1.89, 9.69], [0.0, 5.67, 11.35], [1.89, 3.78, 11.35], [0.01, 3.77, 13.02], [-1.88, 1.89, 13.48], [0.06, 3.82, 15.52], [-1.94, 1.92, 15.99], [0.08, 5.86, 17.75], [2.1, 3.87, 17.72], [-4.46, 5.61, 31.65], [-2.09, 5.55, 31.1], [2.2, 3.67, 30.77], [-6.04, 7.16, 30.53], [-4.23, 9.03, 30.68], [0.4, 5.55, 30.94], [-1.87, 8.03, 30.06], [-0.29, 3.52, 29.79], [-0.16, 1.18, 29.28], [-3.03, 3.7, 29.42], [-5.38, 8.95, 28.48], [-2.63, 6.11, 28.57], [-4.99, 6.05, 28.11], [1.8, 4.09, 27.84], [-1.12, 4.51, 27.27], [0.72, 6.33, 27.25], [-3.42, 9.52, 27.22], [-1.54, 7.41, 26.69], [-7.1, 8.0, 26.43], [0.62, 2.86, 26.09], [-4.28, 7.6, 26.01], [-1.66, 2.61, 25.16], [-4.5, 5.32, 25.08], [-2.09, 5.43, 24.74], [2.3, 3.64, 24.47], [-6.13, 6.98, 23.89], [-4.23, 8.9, 23.84], [0.15, 5.72, 23.95], [-1.95, 7.85, 23.35], [-0.1, 3.48, 23.06], [-0.16, 1.08, 22.78], [-3.04, 3.89, 22.56], [-5.53, 8.78, 21.63], [-2.89, 6.22, 21.74], [-5.23, 5.94, 21.38], [1.99, 3.97, 21.23], [-1.78, 5.44, 19.59], [0.28, 5.89, 20.83], [-3.56, 9.44, 20.3], [-4.1, 4.14, 19.56], [-7.1, 7.92, 19.48], [0.83, 2.81, 19.45], [-3.87, 7.22, 19.4], [-1.56, 2.55, 19.56]], "largest_force_eV_per_A": 0.075}, "notes_on_the_results": {"warnings": ["The joined cell has rearranged, moving an atom of Pd in Pd₇Se₄ by 1.5 Å, and another search could end elsewhere.", "Alone, the slab of Pd₇Se₄ has rearranged, moving an atom of Pd by 2.4 Å. Its bare levels are that slab's, and the work is measured against it."]}, "run_times": ["structure search with the learned potential PET-MAD and D3 (92 atoms): 160 s on 16 vCPUs (Intel Xeon).", "r²SCAN+rVV10 relaxation of a slab in our DFT code, 7 runs (44 to 92 atoms): 68 to 2,135 s each on 16 vCPUs (AMD EPYC, Intel Xeon).", "r²SCAN+rVV10 single point of a slab in our DFT code, 3 runs (92 atoms): 313 to 549 s each on 60 vCPUs (AMD EPYC, Intel Xeon).", "r²SCAN+rVV10 single point of a slab in our DFT code, 4 runs (44 to 48 atoms): 53 to 69 s each on 16 vCPUs (AMD EPYC)."]}